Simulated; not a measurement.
{"formula": "Hg2SiO4", "space_group": "Fddd", "property": "orbital make-up of the electronic states", "method": {"name": "r²SCAN+rVV10, with Löwdin's projections of the states", "program": "our DFT code", "known_error": "In our tests on 61 crystals, our DFT code and VASP agreed within 0.05 eV on a centre and 1 point on a share nine times in ten, but another choice of orbitals often changes a share by 10 to 60% of itself, and typically moves a centre by 0.1 eV, or by 0.3 for an early metal's d and 0.7 for a metal's p."}, "notes": ["Our DFT code projects the states on free atoms' orbitals, made orthogonal by Löwdin's method, and our own script averages over energy, so counts and shares are approximate.", "A shell's centre is the mean energy of the middle 80% of its filled states, over all its element's atoms, and its marks are the means around their 10% and 90% points. Its count includes its share of the bonds, so a formally empty shell has one too.", "What a shell has below the lowest energy that is counted, as in the 2s bands of N, O and F, is left out, so its count can be short.", "Energies are from the valence-band top, and states are counted down to −12 eV, or −17 for Hg 5d. A shell may have gaps between its marks, so its centre is a mean and needn't be a level. Weight in a distant band can pull a mark far out, and the centre too.", "The shares of the highest filled and the lowest empty state are means over any states that are degenerate with them. Those within 0.3 eV can differ, since a flatter band nearby can outweigh that state.", "These states are calculated without spin–orbit coupling, which would split Hg 5d.", "The remaining notes are on the crystal's structure and ground state.", "The gap in r²SCAN+rVV10 is typically 20 to 30% too narrow, by our tests."], "caution": "Some of these results are doubtful; see the notes after them.", "values": {"filled_shells": {"Hg 5d": {"electrons_per_atom": 9.8, "centre_eV": -5.06, "lower_mark_eV": -6.5, "upper_mark_eV": -2.6}, "Si 3p": {"electrons_per_atom": 0.9, "centre_eV": -4.26, "lower_mark_eV": -6.8, "upper_mark_eV": -1.9}, "O 2p": {"electrons_per_atom": 5.2, "centre_eV": -2.9, "lower_mark_eV": -6.6, "upper_mark_eV": -0.6}}, "shares_within_0.3_eV_of_the_valence_band_top_percent": {"O 2p": 77, "Hg 5d": 15, "the rest": 7}, "shares_within_0.3_eV_of_the_conduction_band_bottom_percent": {"O 2p": 22, "Hg 5d": 14, "the rest": 64}, "shares_of_the_highest_filled_state_percent": {"O 2p": 83, "Hg 5d": 13, "the rest": 4}, "shares_of_the_lowest_empty_state_percent": {"O 2p": 20, "Hg 5d": 16, "the rest": 64}}, "structure": {"origin_choice": 2, "cell": {"a": 6.513, "b": 10.527, "c": 11.255}, "sites": [["Hg", "16f", 0.125, 0.4463, 0.125], ["Si", "8a", 0.125, 0.125, 0.125], ["O", "32h", 0.0141, 0.2788, 0.4559]], "relaxed_in": "r²SCAN+rVV10", "starting_structure": "a calculated one from the Materials Project"}, "ground_state": {"method": "r²SCAN+rVV10", "program": "our DFT code", "energy_above_hull_meV_per_atom": 11, "magnetic_order": "none"}, "notes_on_the_results": {"notes": ["The rest of the states lies in shells that aren't named, such as most elements' outer s, or in no orbital, as between the atoms. At the conduction-band bottom it is so large that the named shells are a poor description. Most metals' empty p shells aren't projected on, so their neighbours' counts and shares take in part of that weight."]}, "run_times": {"this_property": ["Our DFT code, r²SCAN+rVV10 single point with density of states (14 atoms, 5×5×5 k-mesh, 11×11×11 k-mesh for the density of states): 27 s on 16 vCPUs (Intel Xeon)."]}}